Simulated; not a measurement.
{"formula": "Ba3LaTa3O12", "space_group": "R3m", "property": "refractive index and optical absorption", "method": {"name": "r²SCAN by independent particles, moved to HSE06's gap, without excitons, local fields, phonons or spin–orbit coupling", "program": "dft", "known_error": "In our tests on 54 crystals with direct gaps over 1.2 eV, it missed the refractive index measured below the gap by 3% on average, while Abbe numbers were about a quarter too high, and absorption near the edge was often only half the measured."}, "notes": ["r²SCAN misplaces the f levels of La, so the transitions from or to them are unreliable.", "The onsets share the error of HSE06's gap. In our tests on 35 oxides of early transition metals to which it gave over 4 eV, HSE06's gap was always wider than the measured one, mostly an edge of absorption, by 1.0 eV on average.", "The remaining notes are on the crystal's structure and ground state.", "In a wide-gap oxide of Ti, V, Nb, Ta, Mo or W, the gap in r²SCAN is typically 0 to 15% below the measured edge of absorption, by our tests."], "caution": "Some of these results are doubtful; see the notes after them.", "structure": {"cell": {"a": 5.751, "c": 27.678}, "sites": [["Ba", "3a", 0, 0, 0], ["Ba", "3a", 0, 0, 0.1546], ["Ba", "3a", 0, 0, 0.5776], ["La", "3a", 0, 0, 0.722], ["Ta", "3a", 0, 0, 0.2901], ["Ta", "3a", 0, 0, 0.4434], ["Ta", "3a", 0, 0, 0.8664], ["O", "9b", 0.1662, 0.8338, 0.3241], ["O", "9b", 0.1656, 0.8344, 0.9091], ["O", "9b", 0.1685, 0.8315, 0.078], ["O", "9b", 0.1689, 0.8311, 0.4934]], "relaxed_in": "r²SCAN", "starting_structure": "a calculated one from the Materials Project"}, "values": {"refractive_index_at_long_wavelengths": 2.11, "electronic_permittivity": 4.46, "refractive_index_at_589_nm": 2.16, "refractive_index_at_589_nm_by_polarisation": {"across c": 2.18, "along c": 2.12}, "birefringence_at_long_wavelengths": 0.055, "birefringence_at_589_nm": 0.058, "abbe_number": 32, "onset_of_direct_absorption_at_1_per_μm_eV": 5.01, "onset_above_band_gap_eV": 0.24, "onset_of_direct_absorption_at_10_per_μm_eV": 5.25, "direct_absorption_at_589_nm_per_μm": 0, "efficiency_of_an_ideal_solar_cell_0.5_μm_thick_by_direct_absorption_percent": 0.0}, "measured": ["Measured on Ba3La(TaO4)3 (phase not stated): refractive index 2.161 (at 589 nm, middle principal value).", "Measured on Ba3La(TaO4)3 (phase not stated): refractive index 2.021 (at 589 nm, least principal value)."], "ground_state": {"method": "r²SCAN", "program": "dft", "energy_above_hull_meV_per_atom": 42, "magnetic_order": "none"}, "notes_on_the_results": {"notes": ["Every transition is moved up by 0.96 eV, which makes the least direct gap 4.77 eV, as in HSE06. That is also its band gap.", "The transition across r²SCAN's least direct gap, at Γ, is forbidden or nearly so: its Kane energy 2|p|²/m is under 0.01 eV. The first transition at that point whose mean Kane energy is 1 eV or more lies 0.28 eV higher.", "Some polarisation reaches 1 per μm at 4.86 eV, and at 5.02 eV all of them do, a spread of 0.16 eV. By axis, it is first reached at 5.02 eV across c and 4.86 eV along c.", "Up to 12 eV, the mean ε₂, smoothed, has peaks of 4.5 at 6.1 eV, 6.8 at 7.3 eV and 5.8 at 10.3 eV.", "Spin–orbit coupling, which is left out, narrows the least direct gap by 0.10 eV, and may move the onsets by as much."]}, "run_times": {"this_property": ["HSE06 single point with band energies (19 atoms, 25 k-points, bands at 4 k-points): 31 s on 16 vCPUs (AMD EPYC).", "r²SCAN single point with independent-particle optics, 2 runs (19 atoms, 64 k-points): 25 s (1 k-point for the optics, 75 empty bands) and 30 min (99 empty bands) on 4 vCPUs (AMD EPYC).", "Together these used 2.1 vCPU-hours."]}}